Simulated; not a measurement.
{"fragment": "CH3CH(CH)NC(CH3)NCH(CH3)CH3", "formula": "C8H15N2", "face": "Co(0001)", "about": "Part of a network of reactions for the thermal atomic layer deposition of Co on itself. The slab was cut from the crystal at rev-vdW-DF2's lattice (a = 2.478, c = 4.003 Å), and is 6.0 Å thick, with its lowest 50% of atoms held. It's a magnet in rev-vdW-DF2, with up to 1.7 μB on an atom, and the learned potentials that proposed its structures take no spin. In rev-vdW-DF2's tests of this slab with Cl, CO and an adatom, a finer k-mesh than the energies' moved an energy of adsorption by up to 0.02 eV (1.2%), a wider cell (where the site was the same) by 0.01 eV (0.7%), and more held layers by 0.02 eV (0.9%), where the percentages are of those energies' mean size. r²SCAN+rVV10 makes the clean slab a stronger magnet than rev-vdW-DF2 does (1.80 μB an atom against 1.67), and can stand apart on it: counted from CH₄ and H₂, it puts a C atom 0.67 eV higher, against at most 0.13 on the pure metals without spin.", "method": "Plane-wave PAW DFT. rev-vdW-DF2 made the structures and vibrations, from starts that learned potentials proposed, and r²SCAN+rVV10, optB88-vdW and RPBE are single points on those structures. optB88-vdW is close kin to rev-vdW-DF2, so their agreement shows little, and RPBE has no dispersion, so it binds large fragments too weakly. A star marks what is adsorbed. Each fragment is alone in its cell on a clean face, where a film that grows is crowded and rough. Energies are electronic, with no zero-point energy unless they say so. The slab is Co100, with its lowest 50 atoms held, in a cell of 1.33 nm² by 25 Å, with a dipole correction. Its k-mesh is 2×2 shifted for structures and 2×2 shifted for energies, which are extrapolated from a Gaussian smearing of 0.2 eV. Each energy had a search for lower electronic states. rev-vdW-DF2's also tested for a magnet, and the other methods have spin only where it found one. Free molecules and solids were relaxed in rev-vdW-DF2 too, in cells and meshes of their own, and each method has one cutoff for them and the slab. Atoms count as bonded within 1.22 times the sum of their covalent radii plus 0.1 Å, and hollows of different stacking aren't told apart. Wavenumbers are with the slab held still, so by the reduced mass the stretch of a bond to one of its atoms is too low, by up to about half where that atom is much the lighter.", "search": "The learned potential PET-MAD relaxed 112 starts, which were made by docking it at random sites. It then tried 96 changes to the lowest. Another learned potential relaxed 144 more starts. DFT relaxed 4 of the proposed structures.", "known_errors": ["Against 9 binding energies of H, O and small molecules on Ru, Rh and Ir, derived from measurements, the mean absolute error was 0.33 eV (29% of the mean size) in rev-vdW-DF2, 0.49 (43%) in r²SCAN+rVV10, 0.33 (29%) in optB88-vdW and 0.29 (25%) in RPBE. In rev-vdW-DF2, all of them were too strong. RPBE's error is mostly that of NH₃ and two alkanes, which it binds too weakly or not at all. In rev-vdW-DF2, 7 differences between them of over 0.2 eV (0.61 on average) were 25% off, and 100% had the right sign. So rev-vdW-DF2 missed our pass mark (0.2 eV and 25%, with differences under 50% off and 85% right in sign). Trends between faces are barely tested. No measured case had a halogen, a precursor or a large ligand, or was on Mo or a compound.", "A random 75 early fragments were searched again, about three times as hard and from another seed. In rev-vdW-DF2 that found a state over 0.1 eV lower (3% of a mean formation energy) in 6 of them, by at most 0.8 eV. The larger ones among them had had about 50 to 65 starts on PET-MAD, where later ones have 112."], "first_starts_that_became_something_else_on_PET-MAD": {"CH3CH(CH3)NC(CH3)NC(CH)CH3* + H*": 14, "CH3CH(C)NC(CH3)NCH(CH3)CH3* + H*": 5, "CH3CH(CH3)NC(CH3)NC(CH2)CH3*": 5, "cyclo[C(CH3)N(CH(CH3)2)CHCH(CH3)N]*": 3, "others": 6}, "formation_energy_eV": {"reaction": "8 CH4(g) + 2 NH3(g) → CH3CH(CH)NC(CH3)NCH(CH3)CH3* + 11.5 H2(g)", "rev-vdW-DF2": 6.21, "r²SCAN+rVV10": 7.05, "optB88-vdW": 6.12, "RPBE": 10.06, "range": "3.94 eV, 54% of their mean size (0.93 eV without RPBE)", "signs": "agree"}, "in_rev-vdW-DF2": {"bonded": "C to 3 Co; N to 1 Co; N to 2 Co", "bonds_to_the_slab_Å": {"C1–Co(s)": [1.93, 1.95, 2.19], "N9–Co(s)": [1.92], "N15–Co(s)": [2.12, 2.15]}, "own_bonds_Å": {"C1–C3": 1.53, "C3–C5": 1.54, "C3–N9": 1.48, "N9–C10": 1.32, "C10–C11": 1.51, "C10–N15": 1.38, "N15–C16": 1.5, "C16–C18": 1.53, "C16–C22": 1.53}, "bader_charge_e": -0.88, "bader_charges_e": {"C1": -0.46, "C3": 0.36, "C5": 0.01, "N9": -1.12, "C10": 0.97, "C11": 0.02, "N15": -1.06, "C16": 0.32, "C18": 0.02, "C22": 0.01}, "work_function_eV": {"clean": 5.22, "with_it": 4.02}, "d_band_centre_of_the_bonded_atoms_when_clean_eV": -1.39, "moment_of_the_cell_μB": {"clean": 165.6, "with_it": 164.25}, "largest_move_of_a_slab_atom_Å": 0.13, "wavenumbers_cm-1": "69 78 90 115 117 148 165 175 192 211 217 233 244 265 315 345 366 399 432 448 496 528 551 568 666 682 754 830 865 884 905 928 953 986 1001 1021 1047 1092 1098 1111 1151 1192 1205 1229 1254 1283 1341 1347 1355 1364 1374 1411 1423 1426 1429 1431 1438 1450 1453 1491 2591 2618 2859 2930 2932 2933 2969 2993 2995 3001 3010 3014 3025 3043 3082", "poses_and_their_eV_above_it_on_the_structures_mesh": [["C to 3 Co; N to 1 Co; N to 2 Co", 0.0], ["C to 3 Co; N to 1 Co (×2)", 0.05], ["C to 3 Co; N to 2 Co (×2); C to 1 Co", 0.09], ["C to 3 Co; N to 2 Co (×2); C to 1 Co", 0.17]], "structure_Å": "C1 0.00 0.00 1.40; H2 0.86 -0.53 1.91; C3 -0.88 0.58 2.52; H4 -1.21 -0.27 3.15; C5 -0.07 1.57 3.38; H6 -0.66 1.93 4.23; H7 0.22 2.43 2.76; H8 0.84 1.09 3.75; N9 -2.05 1.23 1.91; C10 -3.12 1.62 2.58; C11 -3.33 1.20 4.01; H12 -2.43 0.73 4.42; H13 -3.62 2.02 4.66; H14 -4.13 0.45 4.03; N15 -4.09 2.31 1.88; C16 -5.17 3.01 2.64; H17 -5.80 3.50 1.84; C18 -4.66 4.21 3.45; H19 -5.51 4.80 3.80; H20 -4.03 4.85 2.81; H21 -4.07 3.91 4.33; C22 -6.17 2.13 3.39; H23 -5.84 1.86 4.40; H24 -7.12 2.69 3.49; H25 -6.38 1.21 2.82; Co(s) -0.98 -0.91 0.00; Co(s) 1.50 -0.86 0.06; Co(s) 0.31 1.30 -0.01; Co(s) -2.14 1.27 -0.01; Co(s) -4.69 1.30 0.12; Co(s) -3.46 3.40 0.13"}, "run_times": ["a search for a fragment's poses with the learned potential PET-MAD (125 atoms): 841 s on 16 vCPUs (Intel Xeon).", "relaxations with a learned potential, and not DFT (125 atoms): 18 s on one shared H100.", "rev-vdW-DF2 relaxation of a slab, 5 runs (100 to 125 atoms): 225 to 1,190 s each on 16 vCPUs (AMD EPYC, Intel Xeon).", "rev-vdW-DF2 single point on a slab, with a search for lower electronic states, 4 runs (100 to 125 atoms): 340 to 685 s each on 16 vCPUs (AMD EPYC, Intel Xeon).", "r²SCAN+rVV10 single point on a slab, with a search for lower electronic states, 2 runs (100 to 125 atoms): 803 to 836 s each on 16 vCPUs (AMD EPYC, Intel Xeon).", "optB88-vdW single point on a slab, with a search for lower electronic states, 2 runs (100 to 125 atoms): 289 to 374 s each on 16 vCPUs (AMD EPYC).", "RPBE single point on a slab, with a search for lower electronic states, 2 runs (100 to 125 atoms): 297 to 1,180 s each on 16 vCPUs (AMD EPYC, Intel Xeon).", "rev-vdW-DF2 force constants of an adsorbate by finite differences in the DFT code, 5 runs (125 atoms): 1,823 to 2,879 s each on 16 vCPUs (AMD EPYC, Intel Xeon)."]}